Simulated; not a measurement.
{"formula": "NaSb", "space_group": "P2_1/c", "property": "relaxed structure and ground state", "method": {"name": "r²SCAN", "program": "VASP 6.6.1", "in_general": "The crystal is relaxed with density functional theory in VASP, a plane-wave PAW code, using r²SCAN, a meta-GGA functional, with spin. DFT starts from a learned potential's guess (PET-MAD or PET-OMat) where that lies near the starting structure, and from the starting structure too where the guess goes far. A few collinear magnetic orders are tried wherever a moment survives, and the relaxation keeps the starting symmetry unless such an order lowers it. All this is at 0 K, for perfectly ordered crystals, without zero-point energy, spin–orbit coupling, a Hubbard U or long-range dispersion forces. VASP gives the energies, forces and stresses, and our own optimiser moves the atoms and the cell, with the stress corrected for the finite cutoff."}, "values": {"volume_Å3_per_atom": 29.74, "density_g_per_cm3": 4.04, "formation_energy_eV_per_atom": -0.461, "cohesive_energy_eV_per_atom": 2.27, "band_gap_eV": 0.71, "least_direct_gap_eV": 0.89, "magnetic_order": "none"}, "structure": {"cell": {"a": 6.788, "b": 6.325, "c": 12.472, "beta": 117.29}, "sites": [["Na", "4e", 0.2293, 0.102, 0.3265], ["Na", "4e", 0.2335, 0.662, 0.5404], ["Sb", "4e", 0.2912, 0.1608, 0.6048], ["Sb", "4e", 0.3066, 0.5996, 0.2965]], "relaxed_in": "r²SCAN", "starting_structure": "a measured one from the Crystallography Open Database", "before_relaxation": {"space_group": "P2_1/c", "cell": {"a": 6.8, "b": 6.34, "c": 12.48, "beta": 117.6}, "sites": [["Na", "4e", 0.2108, 0.1108, 0.3251], ["Na", "4e", 0.2179, 0.6725, 0.5409], ["Sb", "4e", 0.2932, 0.1599, 0.6051], ["Sb", "4e", 0.3076, 0.6006, 0.2954]]}}, "measured": ["Measured at an unlisted temperature: a = 6.800 Å, b = 6.340 Å, c = 12.480 Å and β = 117.60° (Wyckoff, Crystal Structures, volume 1, 1963; COD 9008950). The relaxed volume is 0.2% smaller. In the measured cell, the relaxed fractional coordinates put every atom within 0.14 Å of its measured place."], "notes_on_the_results": {"notes": ["Relaxed NaSb: space group P2_1/c, 16 atoms in the primitive cell, 29.74 Å³ per atom, 4.04 g/cm³", "Neighbours: Na1 has 6 Sb at 3.24 to 3.40 Å and 3 Na (1 at 3.57, 1 at 3.85 and 1 at 3.95 Å). Na2 has 6 Sb at 3.23 to 3.36 Å and 4 Na at 3.51 to 3.95 Å. Sb1 has 2 Sb at 2.86 and 2.87 Å (106° apart) and 6 Na at 3.23 to 3.40 Å. Sb2 has 2 Sb at 2.86 and 2.87 Å (109° apart) and 6 Na at 3.24 to 3.36 Å.", "DFT ends in this structure both from the starting structure and from a learned potential's guess.", "Formation energy: −0.461 eV per atom, from bcc Na (space group Im-3m) and rhombohedral Sb (space group R-3m).", "Magnetism: no moments survive from a start with parallel spins.", "Band gap (r²SCAN): 0.71 eV, indirect, from a point near k = (0.5, 0.38, −0.02) to a point near k = (0.26, 0, −0.06). The least direct gap is 0.89 eV, at a point near k = (0.26, 0, 0.03). Here k is in the reciprocal axes of the conventional cell."]}, "run_times": {"this_calculation": ["VASP, r²SCAN single point, 2 runs (16 atoms, 12 k-points, spin-polarised, light settings): 5.7 to 9.4 min each on 4 vCPUs.", "VASP, r²SCAN single point (16 atoms, 48 k-points): 5.2 min on 16 vCPUs (AMD EPYC).", "The learned potential PET-OMat, finite-difference Hessian to precondition DFT's relaxation, 2 runs (16 atoms): 11 s each on 4 vCPUs (AMD EPYC).", "VASP, r²SCAN relaxation, 2 runs (16 atoms): 9.1 min (24 k-points, 5 steps) and 15 min (12 k-points, 7 steps) on 16 vCPUs.", "VASP, r²SCAN single point with band energies (16 atoms, 48 k-points, bands at 233 k-points): 44 min on 16 vCPUs (AMD EPYC).", "Together these used 21 vCPU-hours."]}}